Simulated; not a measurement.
{"formula": "UPb3", "space_group": "Pm-3m", "property": "altermagnetism and spin splitting", "method": {"name": "r²SCAN", "program": "dft", "known_error": "Its classing of a given order agreed with a second analysis for all 137 antiferromagnets in our tests, so it is as sure as the calculated order and structure."}, "notes": ["These values belong to the calculated collinear order, which may well not be the real one, and another order would have others.", "The values leave out spin–orbit coupling.", "The remaining notes are on the crystal's structure and ground state.", "A partly filled 5f shell has several states in r²SCAN, and a calculation can end in one that is up to 0.1 eV per atom above the lowest, with another gap and another ranking of the magnetic orders. In our tests, r²SCAN's volumes for metals with moments on uranium ran from 4% too small to 7% too large.", "The moments on uranium are the spins alone, without the orbital moment, which opposes the spin and is usually as large or larger. The real moments on uranium, and their order, may be quite different, and in many such metals they vanish.", "DFT can miss strong correlation in the 5f bands of uranium, so the real states at the Fermi level may be quite different.", "r²SCAN can give a metal moments that are too large, or that the real one lacks, and can choose the wrong order."], "caution": "The crystal's structure or ground state is in some doubt; see the notes after the results.", "values": {"is_altermagnet": false, "largest_spin_moment_within_a_sphere_μB": 2.77}, "measured": ["Measured: ordered moment 1.7 μB (AuCu3 type, for U, neutron diffraction or Mössbauer).", "Measured: ordered moment 1.7 μB (polycrystal, for U, 4.2 K, powder neutron diffraction)."], "structure": {"cell": {"a": 4.859}, "sites": [["U", "1a", 0, 0, 0], ["Pb", "3c", 0, 0.5, 0.5]], "relaxed_in": "r²SCAN", "starting_structure": "a measured one from the Crystallography Open Database"}, "ground_state": {"method": "r²SCAN", "program": "dft", "energy_above_hull_meV_per_atom": 0, "magnetic_order": "antiferromagnetic", "kind_of_order_is_decided_in_this_method": false}, "notes_on_the_results": {"notes": ["In the calculated order, spins are opposed in 2/3 of the U–U pairs at 4.86 Å and in 2/3 at 6.87 Å. The real crystal's pattern can be another.", "It isn't an altermagnet, since a translation takes one spin's atoms to the other's, which makes the two spins' bands the same at every k-point. None of the orders that were searched is one.", "The remaining notes are on the crystal's structure and ground state.", "Relaxing the crystal in its magnetic order failed or led to another order, so its structure is not its own minimum.", "Its orders lie further apart than couplings of spins could put them, mostly by their fillings of the 5f orbitals, so the order is in doubt."]}}